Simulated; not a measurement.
{"formula": "SrV2F6", "space_group": "P-31m", "property": "infrared spectrum", "method": {"name": "r²SCAN+U (U = 1 eV on V), from the harmonic vibrations at Γ and the Born charges, with those charges from Berry phases, and with the electronic permittivity in HSE06", "program": "dft", "known_error": "In our tests of r²SCAN on 200 measured infrared and Raman lines of 41 crystals, half of the frequencies were within 1.6% and nine in ten within 7%, soft ones worst, but no intensity was compared with a measurement; none of those tests was on a magnet."}, "notes": ["In our tests HSE06's electronic permittivity was 5% below the measured one in MnO, and 7 to 25% below PBEsol+U's in four oxides.", "By symmetry, the optical modes are 2A1g + 4Eg, seen in Raman spectra alone; 3A2u + 4Eu, seen in infrared spectra alone; and A1u + 2A2g, seen in neither.", "Only a few kinds of bond are examined in naming a mode's motion, so it may also stretch others.", "The lines are at their harmonic, transverse frequencies. Stability away from Γ wasn't calculated. Intensities are areas, averaged over directions and for a mole of the formula as it's written. A relative one has the largest as 100, and is null where symmetry forbids the line. Brackets give the direction of the field that is absorbed. Only the main shares of the kinetic energy are given.", "The remaining notes are on the crystal's structure and ground state.", "In our tests on five chlorides and bromides, the gap in r²SCAN with a U was up to 1.5 eV too narrow. We have tested no fluoride, whose gap may be several eV too narrow.", "r²SCAN+U can choose the wrong magnetic order, or give one to a crystal that really has none."], "structure": {"cell": {"a": 5.397, "c": 5.287}, "sites": [["Sr", "1a", 0, 0, 0], ["V", "2d", "1/3", "2/3", 0.5], ["F", "6k", 0.3543, 0, 0.2833]], "relaxed_in": "r²SCAN+U (U = 1 eV on V)", "starting_structure": "a calculated one from the Alexandria database"}, "values": {"infrared_active_lines": 7, "strongest_line_cm-1": 396, "its_intensity_km_per_mol": 1133, "total_intensity_km_per_mol": 1864, "highest_polar_longitudinal_frequency_cm-1": 517, "lines": [{"frequency_cm-1": 99, "symmetry": "A2u (∥ c)", "relative_intensity": 5, "raman_active": false, "kinetic_energy": "F 69%, Sr 31%"}, {"frequency_cm-1": 137, "symmetry": "Eg", "relative_intensity": null, "raman_active": true, "kinetic_energy": "F 95%"}, {"frequency_cm-1": 142, "symmetry": "Eu (⊥ c)", "relative_intensity": 14, "raman_active": false, "kinetic_energy": "Sr 56%, F 39%"}, {"frequency_cm-1": 160, "symmetry": "A2g", "relative_intensity": null, "raman_active": false, "kinetic_energy": "V 63%, F 37%"}, {"frequency_cm-1": 169, "symmetry": "Eu (⊥ c)", "relative_intensity": 0, "raman_active": false, "kinetic_energy": "F 70%, V 17%"}, {"frequency_cm-1": 202, "symmetry": "A1g", "relative_intensity": null, "raman_active": true, "kinetic_energy": "F 100%"}, {"frequency_cm-1": 232, "symmetry": "Eg", "relative_intensity": null, "raman_active": true, "kinetic_energy": "V 56%, F 44%"}, {"frequency_cm-1": 234, "symmetry": "A2u (∥ c)", "relative_intensity": 5, "raman_active": false, "kinetic_energy": "Sr 40%, F 36%, V 23%"}, {"frequency_cm-1": 330, "symmetry": "Eg", "relative_intensity": null, "raman_active": true, "kinetic_energy": "F 95%", "motion": "stretches V–F"}, {"frequency_cm-1": 354, "symmetry": "Eu (⊥ c)", "relative_intensity": 1, "raman_active": false, "kinetic_energy": "F 93%", "motion": "stretches V–F"}, {"frequency_cm-1": 362, "symmetry": "A2g", "relative_intensity": null, "raman_active": false, "kinetic_energy": "F 63%, V 37%", "motion": "stretches V–F"}, {"frequency_cm-1": 392, "symmetry": "A1u", "relative_intensity": null, "raman_active": false, "kinetic_energy": "F 100%", "motion": "stretches V–F"}, {"frequency_cm-1": 396, "symmetry": "Eu (⊥ c)", "relative_intensity": 100, "raman_active": false, "kinetic_energy": "F 61%, V 39%", "motion": "stretches V–F"}, {"frequency_cm-1": 413, "symmetry": "Eg", "relative_intensity": null, "raman_active": true, "kinetic_energy": "F 66%, V 34%", "motion": "stretches V–F"}, {"frequency_cm-1": 423, "symmetry": "A2u (∥ c)", "relative_intensity": 40, "raman_active": false, "kinetic_energy": "F 57%, V 43%", "motion": "stretches V–F"}, {"frequency_cm-1": 445, "symmetry": "A1g", "relative_intensity": null, "raman_active": true, "kinetic_energy": "F 100%", "motion": "stretches V–F"}]}, "ground_state": {"method": "r²SCAN+U", "program": "dft", "energy_above_hull_meV_per_atom": 28, "magnetic_order": "antiferromagnetic"}, "notes_on_the_results": {"notes": ["The Born charges, as means over directions and each element's atoms, are 2.54 for Sr, 1.97 for V and −1.08 for F. A line's dipole needn't follow from the mean Born charges, since their principal values run from −1.41 to −0.58 for F."]}, "run_times": {"this_property": ["r²SCAN+U finite-difference Γ-point phonons with their ground state (9 atoms, 5×5×5 k-mesh, spin-polarised): 57 s on 16 vCPUs (AMD EPYC).", "r²SCAN+U single point with Berry-phase polarisation (9 atoms, 6×6×6 k-mesh, spin-polarised): 16 s on 4 vCPUs (Intel Xeon).", "r²SCAN+U single point with Berry-phase polarisation, 6 runs (9 atoms, 6×6×6 k-mesh, spin-polarised): 14 to 20 s each on 16 vCPUs (AMD EPYC), summing to 96 s.", "HSE06 single point (9 atoms, 4×4×4 k-mesh, spin-polarised): 26 s on 16 vCPUs (AMD EPYC).", "HSE06 DFPT permittivity and Born charges with their ground state (9 atoms, 4×4×4 k-mesh, further k-points of its own for the field's response, spin-polarised): 98 s on 32 vCPUs (AMD EPYC).", "Together these used 1.7 vCPU-hours."]}}